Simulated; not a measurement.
{"formula": "NaErSe2", "space_group": "R-3m", "property": "lattice thermal conductivity", "of": {"temperature_K": 300}, "method": {"name": "the phonons' Boltzmann equation with three-phonon, four-phonon and isotope scattering, and wave-like tunnelling between branches, on forces from r²SCAN", "program": "Our DFT code, phono3py 4.13 and FourPhonon 1.3, with our own scripts for the force constants", "known_error": "In our test of r²SCAN near 300 K on 44 crystals that are bonded in three dimensions, it lay typically 13% above single crystals' measured values and 50% above polycrystals', and one in ten was off by a factor of 2."}, "notes": ["The crystal is taken as perfectly ordered, and any mixing of its elements on one kind of site, as in a solid solution, would usually lower the conductivity, and greatly if their masses differ widely.", "The conductivity is a mean over directions, for the perfect lattice as it is at 0 K, whether or not that survives to this temperature.", "The force constants were fitted to the forces in 108 randomly displaced supercells, with Born charges found by perturbation theory in our DFT code with r²SCAN.", "The strongest bonds set the cubic forces' share, which says little of a loosely held atom.", "The carriers' medians are weighted by the heat that each mode carries, and that of the free path needn't be the product of the other two. These medians follow whichever modes still carry the heat, so more scattering can raise them.", "The carriers' speed along a direction is only its part that way, and the figures that name no direction are of the mean.", "Branches are counted from the lowest at each wavevector.", "The phonons' mesh has 3,969 wavevectors, and a listed mode's share of the heat is that of all its equivalent wavevectors together. The modes nearest Γ also stand for the longer waves that the mesh misses, so their shares, and those of the lowest frequencies, depend on the mesh.", "Tunnelling between branches is in the conductivity, and is left out of the shares of the heat and of the medians.", "The 4f levels of Er, which scatter phonons and hold heat in a real crystal, are left out.", "Wavevectors q are in the reciprocal axes of the conventional cell.", "Our tests of these vibrations against measurement had no crystal with a partly filled 4f shell in the core.", "The remaining notes are on the crystal's structure and ground state.", "Er is calculated as trivalent, with its 4f electrons held in the core, so their moment and levels are left out. Its PAW file is pslibrary's, regenerated with an added f projector that was set by agreement with VASP.", "The gap in r²SCAN is usually too narrow, but the 4f levels that are left out, above all Pr's and Tb's, can really lie inside a wide gap, and make the real one narrower still."], "values": {"conductivity_W_per_m_K": 3.4, "conductivity_by_axis_W_per_m_K": {"a": 4.3, "b": 4.3, "c": 1.4}, "isotopically_pure_conductivity_W_per_m_K": 3.4, "conductivity_in_100_nm_grains_W_per_m_K": 2.7, "conductivity_by_axis_within_one_100_nm_grain_W_per_m_K": {"a": 3.5, "b": 3.5, "c": 1.1}, "frequency_below_which_heat_is_carried_in_100_nm_grains_cm-1": {"50%": 69, "90%": 145}, "percent_of_heat_by_the_lowest_three_branches_in_100_nm_grains": 81, "lattice_thermal_diffusivity_mm2_per_s": 2.1, "isochoric_heat_capacity_MJ_per_m3_K": 1.6, "heat_carriers": {"median_free_path_nm": 17, "median_speed_km_per_s": 1.7, "median_lifetime_ps": 11, "percent_of_heat_capacity_that_carries_half_the_heat": 4.7}, "heat_carriers_along_the_best_direction": {"median_speed_km_per_s": 1.4, "median_lifetime_ps": 11, "percent_of_heat_capacity_that_carries_half_the_heat": 3.0}, "heat_carriers_along_the_worst_direction": {"median_speed_km_per_s": 1.1, "median_lifetime_ps": 11, "percent_of_heat_capacity_that_carries_half_the_heat": 0.96}, "frequency_below_which_heat_is_carried_cm-1": {"50%": 64, "90%": 139}, "percent_of_heat_by_frequency_cm-1": {"0 to 20": 10, "20 to 40": 13, "40 to 60": 20, "60 to 80": 26, "80 to 100": 15, "100 to 120": 2, "120 to 140": 5, "140 to 160": 5, "over 160": 5}, "percent_of_heat_by_branch": {"1": 17, "2": 32, "3": 36, "4": 2, "5": 2, "6": 2, "7 to 12": 10}, "modes_that_carry_the_most_heat": [{"branch": 3, "at": "q = (1/21, 0, 0)", "equivalent_wavevectors": 6, "frequency_cm-1": 19, "speed_km_per_s": 4.1, "lifetime_ps": 49, "percent_of_heat": 2.6}, {"branch": 2, "at": "q = (1/21, 0, 1/3)", "equivalent_wavevectors": 6, "frequency_cm-1": 15, "speed_km_per_s": 2.2, "lifetime_ps": 100, "percent_of_heat": 1.5}, {"branch": 1, "at": "q = (0, 1/21, 1/3)", "equivalent_wavevectors": 6, "frequency_cm-1": 15, "speed_km_per_s": 2.2, "lifetime_ps": 91, "percent_of_heat": 1.4}, {"branch": 2, "at": "q = (1/21, 0, 0)", "equivalent_wavevectors": 6, "frequency_cm-1": 11, "speed_km_per_s": 2.5, "lifetime_ps": 55, "percent_of_heat": 1.1}, {"branch": 2, "at": "q = (2/21, 0, 1/3)", "equivalent_wavevectors": 6, "frequency_cm-1": 23, "speed_km_per_s": 2.1, "lifetime_ps": 90, "percent_of_heat": 1.0}, {"branch": 3, "at": "q = (0, 0, 1/3)", "equivalent_wavevectors": 2, "frequency_cm-1": 18, "speed_km_per_s": 3.2, "lifetime_ps": 63, "percent_of_heat": 0.9}, {"branch": 3, "at": "q = (2/21, 1/21, 0)", "equivalent_wavevectors": 12, "frequency_cm-1": 48, "speed_km_per_s": 3.7, "lifetime_ps": 15, "percent_of_heat": 0.9}, {"branch": 3, "at": "q = (1/21, 1/21, 0)", "equivalent_wavevectors": 6, "frequency_cm-1": 32, "speed_km_per_s": 4.0, "lifetime_ps": 20, "percent_of_heat": 0.8}], "heat_capacity_weighted_anharmonic_linewidth_percent_of_frequency": 1.8, "cubic_forces_at_classical_thermal_displacements_percent_of_harmonic": 21, "four_phonon_percent_of_heat_carrying_phonons_scattering": 12, "tunnelling_percent_of_conductivity": 3}, "structure": {"cell": {"a": 4.087, "c": 20.746}, "sites": [["Na", "3a", 0, 0, 0], ["Er", "3b", 0, 0, 0.5], ["Se", "6c", 0, 0, 0.2429]], "relaxed_in": "r²SCAN", "starting_structure": "a calculated one from the Materials Project"}, "ground_state": {"method": "r²SCAN", "program": "our DFT code", "energy_above_hull_meV_per_atom": 0, "magnetic_order_without_4f_moments": "none"}, "notes_on_the_results": {"notes": ["The conductivity would be 20% higher without four-phonon scattering, and unchanged in the relaxation-time approximation.", "Our own correction for the longest sound waves, which phono3py's mesh samples poorly, gives 4% of the conductivity.", "The grains' walls are taken to scatter every phonon. The conductivity in grains includes 0.11 W/(m K) of tunnelling, which was calculated again with the walls' scattering added to the modes' widths. The values by axis within one grain include tunnelling.", "Tunnelling isn't calculated again for the mean values without four-phonon scattering and with one isotope of each element, but is held at 0.11 W/(m K).", "By the fitted force constants, the lowest optical mode at Γ is 109 cm⁻¹, moving the atoms mostly perpendicular to c, with 42% of its kinetic energy on Na, 41% on Er and 17% on Se; and the lowest mode of the waves that double the cell, at q = (0, 0, 3/2), is 34 cm⁻¹, moving the atoms mostly perpendicular to c, with 60% of its kinetic energy on Er and 40% on Se. Under 40 cm⁻¹ the fit can be off by tens of cm⁻¹, and can hide a weak instability. A mode can be low because its atoms are heavy, so these shares needn't show which atom is held most loosely.", "A separate calculation of its harmonic spectrum, by frozen waves, found no imaginary mode at its own wavevectors."]}, "run_times": {"this_property": ["Drawing of randomly displaced supercells: 1 s on 4 vCPUs (AMD EPYC).", "Our DFT code, r²SCAN single point, 16 runs: from 14 s (32 atoms, 12 k-points) to 30 s (32 atoms, 24 k-points) on 16 vCPUs (AMD EPYC), summing to 5.1 min.", "Our DFT code, r²SCAN single point, 96 runs: from 11 s (16 atoms, 2×2×2 k-mesh) to 43 s (28 atoms, 12 k-points) on 4 vCPUs (AMD EPYC), summing to 43 min.", "Our DFT code, r²SCAN DFPT permittivity and Born charges with their ground state (4 atoms, 108 k-points, 864-point k-mesh for the field's response in a reduced basis, 1,176-point k-mesh for the sum of the electric susceptibility): 3.6 min on 4 vCPUs (AMD EPYC).", "phono3py and FourPhonon, phonon Boltzmann transport with three-phonon scattering and randomly sampled four-phonon processes, after a fit of force constants to given forces (4 atoms, 3,969 three-phonon q-points): 3.0 min on 16 vCPUs (Intel Xeon).", "Together these used 5.2 vCPU-hours."]}}